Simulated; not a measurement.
{"formula": "RbYbHfF7", "space_group": "Cmcm", "property": "orbital make-up of the electronic states", "method": {"name": "r²SCAN, with Löwdin's projections of the states", "program": "our DFT code", "known_error": "In our tests on 61 crystals, our DFT code and VASP agreed within 0.05 eV on a centre and 1 point on a share nine times in ten, but another choice of orbitals often changes a share by 10 to 60% of itself, and typically moves a centre by 0.1 eV, or by 0.3 for an early metal's d and 0.7 for a metal's p."}, "notes": ["Our DFT code projects the states on free atoms' orbitals, made orthogonal by Löwdin's method, and our own script averages over energy, so counts and shares are approximate.", "A shell's centre is the mean energy of the middle 80% of its filled states, over all its element's atoms, and its marks are the means around their 10% and 90% points. Its count includes its share of the bonds, so a formally empty shell has one too.", "Energies are from the Fermi level, and states are counted down to −12 eV, or −17 for Rb 4p. A shell may have gaps between its marks, so its centre is a mean and needn't be a level. Weight in a distant band can pull a mark far out, and the centre too.", "Densities of states are of both spins, and are converged to about 5%, except beside narrow peaks and in dips. Those at the Fermi level are averaged over about 0.1 eV, so beside a steep edge they take in its tail.", "The empty d shell of Rb isn't projected on, though those of Ca, Sr and Ba are. So the other atoms' figures take in part of that weight, and can read up to about a fifth higher than they would beside one of those three.", "The rest of the states lies in shells that aren't named, such as most elements' outer s, or in no orbital, as between the atoms. Most metals' empty p shells aren't projected on, so their neighbours' counts and shares take in part of that weight.", "The d shell of Yb is wide enough to take in part of the neighbours' states, so its weight in the filled states and at the Fermi level can be too high.", "These states are calculated without spin–orbit coupling, which would split Hf 5d, Rb 4p and Yb 4f.", "The remaining notes are on the crystal's structure and ground state.", "r²SCAN binds trivalent Yb too weakly, by about 0.6 eV for each Yb atom beyond its usual error, and divalent YbCl₂ by 0.4, in our tests against measurement."], "caution": "Some of these results are doubtful; see the notes after them.", "structure": {"cell": {"a": 6.958, "b": 11.151, "c": 8.57}, "sites": [["Rb", "4a", 0, 0, 0], ["Yb", "4c", 0, 0.3131, 0.25], ["Hf", "4c", 0, 0.6995, 0.25], ["F", "4c", 0, 0.5166, 0.25], ["F", "8f", 0, 0.2892, 0.5152], ["F", "8g", 0.1734, 0.8536, 0.25], ["F", "8g", 0.2114, 0.1467, 0.25]], "relaxed_in": "r²SCAN", "starting_structure": "a guess, made by putting other elements into another crystal's structure, and relaxing or resizing it with learned potentials"}, "values": {"filled_shells": {"Rb 4p": {"electrons_per_atom": 6.0, "centre_eV": -14.16, "lower_mark_eV": -14.2, "upper_mark_eV": -14.0}, "Yb 5d": {"electrons_per_atom": 0.6, "centre_eV": -9.44, "lower_mark_eV": -10.5, "upper_mark_eV": -8.2}, "Yb 4f": {"electrons_per_atom": 13.9, "centre_eV": -0.2, "lower_mark_eV": -0.3, "upper_mark_eV": -0.1}, "Hf 5d": {"electrons_per_atom": 1.4, "centre_eV": -10.04, "lower_mark_eV": -10.7, "upper_mark_eV": -8.1}, "F 2p": {"electrons_per_atom": 5.6, "centre_eV": -8.97, "lower_mark_eV": -10.3, "upper_mark_eV": -7.8}}, "states_at_the_fermi_level_per_eV_per_atom": 0.096, "mean_states_per_eV_per_atom_in_ranges_from_the_fermi_level": {"−1.5 to 0 eV": 0.93, "−0.3 to 0 eV": 4.54, "0 to 0.3 eV": 0.023, "0 to 1.5 eV": 0.33}, "shares_at_the_fermi_level_percent": {"Yb 4f": 98, "F 2p": 1, "the rest": 1}, "states_at_the_fermi_level_per_eV_per_atom_of_its_element": {"Yb 5d": 0.002, "Yb 4f": 0.94, "Hf 5d": 0.001, "F 2p": 0.001}}, "ground_state": {"method": "r²SCAN", "program": "our DFT code", "energy_above_hull_meV_per_atom": 2, "magnetic_order": "none"}, "notes_on_the_results": {"notes": ["What a shell has below the lowest energy that is counted, as in the 2s bands of N, O and F, is left out, so its count can be short. That limit may run through a band here, so the marks and centres of F 2p may depend on it.", "Averaged over about 0.1 eV, the curve that gives the ranges' means has 0.791 at its own Fermi level, so the figures at the Fermi level depend much on how the states are smeared and sampled.", "Within 1.5 eV of the Fermi level the density of states, per eV and atom and averaged over about 0.1 eV, is highest (5.67) at −0.20 eV. It stays above half of that from −0.33 to −0.08 eV. Unaveraged, it is under 0.002, as in a gap or a very light band, from about −7.32 to −0.33 eV.", "The remaining notes are on the crystal's structure and ground state.", "r²SCAN puts ytterbium's filled 4f states too high, which often closes a gap. In that functional the crystal's electrons nearly fill whole bands, so the real one may well be a semiconductor.", "Spin–orbit coupling takes the ground state's density of states at the Fermi level from 0.10 to 0.36 per eV per atom."]}, "run_times": {"this_property": ["Our DFT code, r²SCAN single point with density of states (20 atoms, 144 k-points, 968-point k-mesh for the density of states): 84 s on 16 vCPUs (Intel Xeon)."]}}